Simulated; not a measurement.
{"formula": "Sc2CF2", "space_group": "P-3m1", "property": "point defect", "of": {"defect": "S on F's site"}, "method": {"name": "r²SCAN+rVV10 supercell at one k-point, searched from several starting structures in PBEsol, corrected for its size, and set against HSE06's band edges", "program": "VASP 6.6.1, with our DFT code for the band edges and the permittivity, and pydefect 0.10.1 for the correction", "known_error": "Twenty-four acceptors' levels were 0.26 eV from measured ones on average, and mostly too deep; formation energies were 0.5 eV off for Schottky and Frenkel pairs, nearly all in halides, and a like calculation of neutral oxygen vacancies was 0.8 eV off."}, "notes": ["Charges from +1 to −1 were calculated, in a supercell of 90 atoms whose images lie 9.9 Å apart. There, at one mean-value k-point, away from Γ, VASP relaxed eight defect structures with PBEsol, and then, with r²SCAN+rVV10, the best at each charge that the defect held. A relaxation stops, often at its first step in the second functional, once it is predicted to gain under 4 meV more in the first or 8 meV in the second, and that gain is counted. One that runs out of steps may have up to 50 meV left. The size correction (after Kumagai and Oba) uses a static permittivity of 10 to 31 by axis.", "F₂ is taken as no richer than at 1000 K and 1 bar, and all else is at 0 K.", "Only the nearest neighbours are listed, so longer bonds may be left out.", "The remaining notes are on the crystal's structure and ground state.", "The gap in r²SCAN+rVV10 is typically 20 to 30% too narrow, by our tests."], "structure": {"cell": {"a": 3.302, "c": 6.435}, "sites": [["Sc", "2d", "1/3", "2/3", 0.1954], ["C", "1a", 0, 0, 0], ["F", "2d", "1/3", "2/3", 0.6367]], "relaxed_in": "r²SCAN+rVV10", "starting_structure": "a calculated one from the Open Quantum Materials Database"}, "values": {"host_band_gap_eV": 1.85, "stable_charges": [0, -1], "transition_levels": [{"charges": "0/-1", "above_valence_band_eV": 0.06, "below_conduction_band_eV": 1.8, "kind": "shallow acceptor"}], "formation_energy_with_fermi_level_at_valence_band_top_eV": {"0": 3.12, "-1": 3.18}, "formation_energy_with_fermi_level_in_mid_gap_eV": 2.25, "growth_for_these_energies": {"favours_the_defect": "most", "chemical_potentials_from_elements_at_0_K_eV": {"S": -2.97, "F": -5.15}, "in_equilibrium_with": ["elemental C", "solid ScF₃ from the Materials Project", "solid Sc₂CS from Alexandria"]}}, "ground_state": {"method": "r²SCAN+rVV10", "program": "our DFT code", "energy_above_hull_meV_per_atom": 0, "magnetic_order": "none"}, "notes_on_the_results": {"notes": ["Aligned by the mean electrostatic potential, HSE06's valence-band top lies 0.21 eV below r²SCAN+rVV10's, and its conduction-band bottom 0.39 eV above r²SCAN+rVV10's, whose gap is 1.25 eV with the supercell's settings. Unless it is said below, a deep level stays put while those edges move, so its depth changes by that edge's shift.", "The level (0/−1) is shallow: no deeper state of its hole was found by a search that began in PBEsol, and a hydrogen-like model with a calculated band mass of 1.9 free-electron masses binds it by roughly 0.056 eV.", "At a charge of −1, it has 4 Sc at 2.45 to 2.56 Å and 3 F at 2.70 Å, where F had 3 Sc at 2.19 Å and 3 F at 2.59 Å, and lies 0.3 Å off the site."]}, "run_times": {"this_property": ["Our DFT code, r²SCAN single point, 2 runs (5 atoms): 3 s (726 k-points) and 4 s (196 k-points) on 4 vCPUs (AMD EPYC).", "Our DFT code, r²SCAN single point with band energies, 2 runs (5 atoms, 196 k-points): 3 s (bands at 132 k-points) and 4 s (bands at 22 k-points) on 4 vCPUs (AMD EPYC).", "Our DFT code, HSE06 single point with band energies (5 atoms, 288 k-points, bands at 1 k-point): 20 s on 16 vCPUs (Intel Xeon).", "Our DFT code, r²SCAN single point with band energies (5 atoms, 375 k-points, bands at 4 k-points): 6 s on 4 vCPUs (Intel Xeon).", "Our DFT code, r²SCAN DFPT Γ-point phonons, permittivity and Born charges with their ground state (5 atoms, 288 k-points, further k-points of its own for the field's response): 47 s on 4 vCPUs (Intel Xeon).", "pydefect, finite-size charge corrections, 7 runs: 2 to 3 s each on 4 vCPUs (Intel Xeon), summing to 17 s.", "Its runs, timed or not, include those on the perfect crystal, and any on an element, but not those behind its hull of competing phases."]}}